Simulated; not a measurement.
{"formula": "WMoTeSe3", "space_group": "P3m1", "property": "relaxed structure and formation energy", "method": {"name": "r²SCAN+rVV10", "program": "our DFT code", "known_error": "On layered crystals in our tests, it missed measured formation enthalpies by 0.08 eV per atom and volumes by 1.9% on average. Its competing phases and elements may have used one too. Put on one zero, their energies agreed within 0.13 meV per atom in nine of ten, but about one magnetic run in fifty ended in another state."}, "notes": ["A learned potential took the relaxation's first steps, and DFT finished it. No distortion of lower symmetry was looked for, except any that an order of spins or orbitals brings, so the crystal may be unstable against one.", "The values with spin–orbit coupling rest on a further run, with no atom moved. All the others leave it out. In our tests on six compounds, our DFT code and VASP differed by 0.01 eV per atom on average in the coupling's effect on the formation energy.", "The hull is built from a list of measured and predicted phases of these elements, in the same method. Most of those were relaxed by a learned potential and then loosely by DFT, which in a few left the potential's cell as it was.", "In our tests the cohesive energies of 22 transition metals missed by 0.4 eV per atom on average, and a compound carries its elements' errors in proportion.", "A label such as W1 counts that element's sites, in the structure's order.", "The formation energy is relative to bcc W, bcc Mo, trigonal Te and trigonal Se.", "Without spin–orbit coupling, a narrow gap in r²SCAN+rVV10 of a compound of Sb, Te, Hg or Tl can be too wide as well as too narrow."], "caution": "Some of these results are doubtful; see the notes after them.", "values": {"formation_energy_eV_per_atom": -0.547, "energy_above_hull_meV_per_atom": 26, "cohesive_energy_eV_per_atom": 4.72, "band_gap_eV": 0.64, "gap_is_direct": false, "least_direct_gap_eV": 0.76, "density_g_per_cm3": 8.18, "volume_Å3_per_atom": 21.81, "magnetic_order": "none", "formation_energy_with_spin_orbit_eV_per_atom": -0.532, "band_gap_with_spin_orbit_eV": 0.62, "least_direct_gap_with_spin_orbit_eV": 0.65, "dimensions_of_bonding": 2, "is_polar": true, "nearest_neighbours_Å": {"Mo–Se": 2.54, "W–Se": 2.54, "Mo–Te": 2.69}, "neighbours": {"W1 and W2": "6 Se at 2.54 Å and 6 W at 3.36 Å [WSe₆ trigonal prism]", "Mo1": "6 Se at 2.54 Å and 6 Mo at 3.36 Å [MoSe₆ trigonal prism]", "Mo2": "6 Te at 2.69 Å and 6 Mo at 3.36 Å [MoTe₆ trigonal prism]", "Te1 and Te2": "3 Mo at 2.69 Å", "Se1, Se2, Se3 and Se6": "3 W at 2.54 Å", "Se4 and Se5": "3 Mo at 2.54 Å"}, "lowest_mixture_of_other_formulas": [{"formula": "W2MoSe6", "space_group": "Cmcm", "share_of_atoms": 0.75, "formation_energy_eV_per_atom": -0.663, "structure_is_from": "our own calculations"}, {"formula": "MoTe2", "space_group": "P6_3/mmc", "share_of_atoms": 0.25, "formation_energy_eV_per_atom": -0.306, "structure_is_from": "the Materials Project"}], "energy_above_that_mixture_meV_per_atom": 26}, "structure": {"cell": {"a": 3.356, "c": 26.832}, "sites": [["W", "1a", 0, 0, 0], ["W", "1b", "1/3", "2/3", 0.2432], ["Mo", "1a", 0, 0, 0.4859], ["Mo", "1b", "1/3", "2/3", 0.7425], ["Te", "1a", 0, 0, 0.6729], ["Te", "1a", 0, 0, 0.8121], ["Se", "1a", 0, 0, 0.1819], ["Se", "1a", 0, 0, 0.3045], ["Se", "1b", "1/3", "2/3", 0.0613], ["Se", "1b", "1/3", "2/3", 0.4248], ["Se", "1b", "1/3", "2/3", 0.5471], ["Se", "1b", "1/3", "2/3", 0.9386]], "relaxed_in": "r²SCAN+rVV10", "before_relaxation": {"source": "a calculated one from the Alexandria database", "space_group": "P3m1", "cell": {"a": 3.376, "c": 28.817}, "sites": [["W", "1a", 0, 0, 0], ["W", "1b", "1/3", "2/3", 0.2445], ["Mo", "1a", 0, 0, 0.4894], ["Mo", "1b", "1/3", "2/3", 0.7443], ["Te", "1a", 0, 0, 0.679], ["Te", "1a", 0, 0, 0.8096], ["Se", "1a", 0, 0, 0.1869], ["Se", "1a", 0, 0, 0.3022], ["Se", "1b", "1/3", "2/3", 0.0577], ["Se", "1b", "1/3", "2/3", 0.432], ["Se", "1b", "1/3", "2/3", 0.5468], ["Se", "1b", "1/3", "2/3", 0.9423]]}}, "notes_on_the_results": {"notes": ["With a gap as narrow as this crystal's, r²SCAN+rVV10 can put the wrong valley lowest, as it does in Ge.", "Through its 6 Se, each W shares edges with 6 W. Through its 6 Se, Mo1 shares edges with 6 Mo. Through its 6 Te, Mo2 shares edges with 6 Mo.", "The strongest bonds, judged by their lengths, form layers, and the shortest contact between those is Se–Se at 3.76 Å.", "No moments survive from a start with parallel spins.", "The band gap is indirect, from M to K. The least direct gap lies at K."]}, "run_times": {"relaxation_and_ground_state": ["The learned potential PET-MAD, first guess at the structure, which DFT may not use (12 atoms): 13 s on 4 vCPUs (AMD EPYC).", "Our DFT code, r²SCAN+rVV10 single point, 3 runs (12 atoms): from 13 s (64 k-points) to 31 s (288 k-points) on 4 vCPUs (AMD EPYC), summing to 66 s.", "Our DFT code, r²SCAN+rVV10 relaxation, 3 runs (12 atoms): from 11 s (225 k-points, 2 steps) to 19 s (81 k-points, 8 steps) on 16 vCPUs (AMD EPYC), summing to 43 s.", "Our DFT code, r²SCAN+rVV10 single point with band energies (12 atoms, 144 k-points, bands at 66 k-points): 15 s on 16 vCPUs (AMD EPYC).", "Our DFT code, r²SCAN+rVV10 single point with band energies (12 atoms, 144 k-points, bands at 19 k-points): 30 s on 4 vCPUs (AMD EPYC).", "Our DFT code, r²SCAN+rVV10+SOC single point with band energies (12 atoms, 64 k-points, bands at 9 k-points): 24 s on 16 vCPUs (AMD EPYC).", "Together these used 29 vCPU-minutes."]}}